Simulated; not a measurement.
{"formula": "BaTaS3", "space_group": "P6_3/mmc", "property": "surface energy and work function", "of": {"face": "(1 0 -1 0)", "termination": "BaS, with 2 S at 1.00 Å beneath it as cut"}, "method": {"name": "r²SCAN on a slab", "program": "dft", "known_error": "In our r²SCAN tests, work functions were 0.2 eV too low on average and up to 0.7 (37 faces of 16 crystals), and five elements' mean surface energies within 21% of measurement; compounds' are untested."}, "notes": ["The surface stress is rough: in our test on one face of a metal, it went from 0.8 to 1.9 N/m with the mesh and the thickness.", "The cut breaks 20.3 Ba–S (3.46 Å) bonds per nm², for the two new faces together.", "The slab is bare and stoichiometric. A learned potential (PET-OMat) chose its cut and starting positions, from which r²SCAN relaxed it. A reconstruction may have been missed, and no other thickness was tried.", "The values leave out spin–orbit coupling."], "caution": "Some of these results are doubtful; see the notes after them.", "values": {"surface_energy_J_per_m2": 0.29, "work_function_eV": 2.92, "tensile_surface_stress_averaged_over_directions_N_per_m": -0.1, "outer_atoms_move_out_from_slab_middle_A": {"Ba": -0.48, "S": 0.02}}, "structure": {"cell": {"a": 6.924, "c": 5.701}, "sites": [["Ba", "2c", "1/3", "2/3", 0.25], ["Ta", "2a", 0, 0, 0], ["S", "6h", 0.8305, 0.661, 0.25]], "relaxed_in": "r²SCAN", "starting_structure": "a measured one from the Crystallography Open Database", "slab": {"atoms": 30, "thickness_A": 18.0, "surface_cell": {"a": 5.7, "b": 6.92, "gamma": 90.0}}}, "ground_state": {"method": "r²SCAN", "program": "dft", "energy_above_hull_meV_per_atom": 14, "magnetic_order": "none"}, "notes_on_the_results": {"notes": ["The atoms of so soft a crystal can stay where the learned potential left them, with forces under the limit, so the outer atoms' moves are unsure."]}, "run_times": {"this_property": ["The learned potential PET-OMat, first guess at the structure, which DFT may not use (10 atoms): 8 s on 4 vCPUs (AMD EPYC).", "The learned potential PET-OMat, screening and relaxations of candidate slabs, 3 runs (at most 112 atoms): from 71 s (1 face) to 4.8 min (12 faces) on 16 vCPUs (AMD EPYC), summing to 7.6 min.", "r²SCAN relaxation in a fixed cell, 3 runs (cell with vacuum): from 42 s (30 atoms, 42 k-points, 6 steps) to 76 s (50 atoms, 14 k-points, 6 steps) on 16 vCPUs (AMD EPYC), summing to 2.7 min.", "r²SCAN single point, 3 runs (cell with vacuum): from 34 s (30 atoms, 50 k-points) to 69 s (50 atoms, 30 k-points) on 16 vCPUs (AMD EPYC), summing to 2.3 min.", "r²SCAN single point, 3 runs (10 atoms): from 54 s (870 k-points) to 1.8 min (950 k-points) on 4 vCPUs (AMD EPYC), summing to 3.7 min.", "Together these used 3.6 vCPU-hours.", "These runs were for 3 cuts of its faces together."]}}